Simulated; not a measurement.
{"film": "amorphous In–Ga oxide (In:Ga = 2:1)", "defect": "one added H", "method": "Plane-wave PAW DFT in VASP 6.6.1, with the potentials In_d, Ga_d_GW, Zn, O and H, at 450 eV, in a periodic amorphous cell of about 72 metal atoms, made self-consistent at the one k-point (¼, ¼, ¼). Each run begins with a rough one in PBEsol, which in a charged cell gives a BRMIX warning, as it starts from neutral atoms. Every run is a single point at a structure that r²SCAN relaxed in our DFT code, in a cell that a learned potential had quenched. A defect's structure is a minimum from a search about one site. It needn't be the lowest there, nor its charge the stable one. The cell has one defect for about 100 O, and a uniform background cancels any charge. Its O are matched to the perfect film's by the least movement, which also names any vacant site, and a distance from the defect is from the nearest of that site and its H. r²SCAN and LAK are meta-GGAs, and HSE06 is a screened hybrid. A shift is a core electron's binding energy, as XPS sees it, less its element's mean in the perfect cell. An initial-state shift has no hole, and is that of the depth of r²SCAN's 1s level, for the metals too. A shift with the hole comes from the cost in total energy of taking an electron from one atom's O 1s, In 3d, Ga 2p or Zn 2p shell and out of the cell, while the valence electrons relax, without spin, and the atoms and the other core electrons are held. That cost less the 1s level's depth is set against its mean over eight O, or two atoms of that metal, drawn at random from the perfect cell, and the difference is added to the initial-state shift. A defect's cell is aligned with the perfect one on the levels of the half of the atoms that lie furthest from the defect. The atoms described are any hydroxyl's O, the nearest metal to any H on metal and, where electrons are trapped, the nearby metal or pair of metals whose spheres gain most s electrons in r²SCAN. Beside an H, those must also match the metals that hold the electrons in our DFT code. If that leaves no O or no metal, the most changed one is added, which is that within 4 Å whose 1s level the defect moves most, up or down. In, Ga and Zn count as bonded to O within 2.65, 2.35 and 2.5 Å, and to H within 2.45, 2.2 and 2.25, and H to O within 1.3.", "film's_making": "The film is modelled by 8 cubic, periodic and stoichiometric cells of 180 atoms, with no surface and no hydrogen of their own. A learned potential cooled each from a melt, at 10 K/ps from 1,900 to 700 K, at no pressure. r²SCAN relaxed the cells to zero pressure, though a cube keeps a shear stress of about 1 GPa, and aged them: it put a vacancy (neutral, and +2) or a proton at each O, or a hydride beside each metal atom, relaxed, undid that and relaxed again, and kept any form that was over 0.04 eV lower with no O–O or metal–metal bond. A wider search can still find lower ones. A sputtered or ALD film isn't made so, and its structure may differ.", "known_errors": "An initial-state shift can have the wrong sign beside a defect: in our first 450 or so defects, r²SCAN's hole added 0.4 to 1.0 eV at a hydroxyl, and took 0.3 to 1.0 eV from a metal with trapped electrons, 0.2 ± 0.1 from a hydride's metal and 0.1 ± 0.2 from an O beside a vacancy. Beside a charged defect that was alone, with no free carriers, the shifts would be roughly 0.2 eV higher for each positive charge and lower for each negative one, which can be 100% of them, and that isn't added. The few drawn atoms leave the zero of the shifts with a hole unsure by about 0.04 eV, or 8% of a shift of 0.5 eV. In five defects' cells, a cutoff of 600 eV or four k-points moved r²SCAN's shifts by at most 0.01 eV, or 2% of their mean size. Between gases, such shifts were within about 5% of those of PySCF with all electrons, though each metal had only two or three gases. No larger cell was tried, and no second code has repeated a film.", "lab_check": "Against hydroxyls' measured O 1s shifts in eight crystalline hydroxides and oxyhydroxides, r²SCAN's were 14% (0.16 eV) off on average, mostly too small, which passes our bar of 25%. LAK's and HSE06's were 12% off. In amorphous InGaZnO₄, ZnGa₂O₄ and ZnAl₂O₄, seven separations of O 1s from a metal's line, less the same in that metal's own oxide, were 92% (0.23 eV) off in r²SCAN, which misses that bar, though the sources themselves scatter by 0.1 to 0.3 eV. The shifts of metal–metal bonds in GaSe and InSe had the right sign and were 33% too small, but are too few for a test. No shift at a vacancy or a hydride was checked.", "series": "XPS shifts: added H atoms in amorphous In–Ga oxide (In:Ga = 2:1)", "cell": {"name": "cell 3, site 110", "atoms_with_no_defect": "In48 Ga24 O108", "side_Å": 13.19, "film's_density_g/cm³": 6.44}, "charge": "+1", "hydrogen_is": "a hydroxyl", "atoms_within_4_Å_of_the_defect_or_described_below,_by_their_numbers_in_this_cell,_xyz_in_Å": "H 180: 0.00 0.00 0.00; O 128: -0.49 -0.38 -0.76; O 177: 1.06 0.68 1.35; In 30: 1.19 -1.47 -1.59; O 135: -1.33 -0.79 2.07; O 125: 1.69 -1.92 0.55; In 10: -0.84 1.30 2.14; In 9: -1.14 1.01 -2.25; In 4: 1.83 2.02 -0.12; O 83: 2.14 0.45 -1.75; O 110: 0.25 2.48 -1.62; Ga 56: -2.65 -1.44 0.99; O 150: -0.15 3.01 1.03; In 39: 0.25 -2.17 2.47; In 23: 2.87 -0.33 1.82; O 156: -2.38 2.22 -1.16; O 102: -2.42 -2.58 -0.41; O 175: -0.18 -2.92 -2.20; O 129: 3.70 0.77 0.20; O 158: -3.85 -0.30 0.23; O 162: -2.40 -0.45 -3.01; O 98: -2.98 1.90 1.78", "atoms": [{"line": "O 1s of atom 128", "is": "a hydroxyl's O", "neighbours_(and_how_many_O_each_metal_has)": "In at 2.13 Å (6 O), In at 2.16 Å (6 O); H at 0.985 Å", "from_the_defect_Å": 0.98, "in_the_perfect_film": "Ga at 1.90 Å (4 O), In at 2.10 Å (5 O), In at 2.21 Å (5 O)", "moved_from_there_Å": 0.28, "initial-state_shift_in_r²SCAN_eV": 0.34, "of_which_the_change_from_the_perfect_film_eV": 0.55, "shift_with_the_hole_eV": {"r²SCAN": 1.07, "LAK": 1.24, "HSE06": 1.07}}, {"line": "Ga 2p of atom 56", "is": "the most changed metal within 4 Å", "neighbours": "O at 1.82, 1.83, 1.83 and 1.94 Å; nearest metal Ga at 3.00 Å", "from_the_defect_Å": 3.17, "in_the_perfect_film": "O at 1.83, 1.84, 1.86 and 1.90 Å; nearest metal Ga at 2.78 Å", "moved_from_there_Å": 0.89, "initial-state_shift_in_r²SCAN_eV": 0.29, "of_which_the_change_from_the_perfect_film_eV": 0.28, "shift_with_the_hole_eV": {"r²SCAN": 0.35, "LAK": 0.31, "HSE06": 0.38}}], "other_atoms_within_4_Å": {"columns": "the atom (and its neighbours), its distance from the defect in Å, its initial-state shift in r²SCAN, and the change in that from the perfect film, in eV", "rows": ["O 177 (In3) 1.84 -0.47 0.22", "In 30 (6 O, was 5 O) 2.47 -0.21 -0.12", "O 135 (In2Ga) 2.58 0.47 0.01", "O 125 (In3Ga) 2.61 0.37 -0.16", "In 10 (5 O) 2.64 0.08 0.06", "In 9 (6 O, was 5 O) 2.71 -0.19 -0.03", "In 4 (7 O) 2.73 -0.06 -0.03", "O 83 (In4) 2.80 -0.39 -0.03", "O 110 (In3Ga) 2.97 -0.15 0.03", "O 150 (In3Ga) 3.19 -0.06 -0.09", "In 39 (6 O) 3.30 0.47 0.09", "In 23 (6 O) 3.41 0.06 0.15", "O 156 (In3, was In3Ga) 3.46 -0.58 -0.16", "O 102 (InGa2) 3.56 0.25 0.17", "O 175 (In3) 3.66 -0.07 -0.04", "O 129 (In4) 3.79 -0.23 0.01", "O 158 (In2Ga) 3.87 0.14 0.18", "O 162 (In2Ga) 3.87 0.14 0.07", "O 98 (In4) 3.96 0.11 0.01"]}, "initial-state_shifts_in_r²SCAN_of_the_cell's_107_O_other_than_a_hydroxyl's": {"mean_change_from_the_perfect_film_of_the_13_within_4_Å_eV": 0.02, "greatest_eV": {"here": 1.21, "at_the_same_sites_in_the_perfect_film": 1.18}, "number_over_+0.8_eV": {"here": 5, "at_the_same_sites_in_the_perfect_film": 4}}, "rough_addition_to_the_shifts_beside_the_defect_if_it_were_alone,_with_no_background_or_free_carriers,_as_a_point_charge_in_the_film's_calculated_static_permittivity_eV": 0.17, "mean_seconds_for_one_hole_on_16_vCPUs,_with_the_last_two_starting_from_r²SCAN's_orbitals": {"the start in PBEsol": 282, "r²SCAN": 538, "LAK": 790, "HSE06": 3052}, "run_times": ["r²SCAN ground state, with core levels and field gradients, in VASP, 2 runs (180 to 181 atoms): 769 to 1,109 s each on 16 vCPUs (AMD EPYC).", "single points with a core hole in r²SCAN, then LAK, then HSE06, in VASP, 2 runs (181 atoms): 3,813 to 5,513 s each on 16 vCPUs (AMD EPYC, Intel Xeon).", "LAK ground state, with core levels and field gradients, in VASP (181 atoms): 931 s on 16 vCPUs (AMD EPYC).", "HSE06 ground state, with core levels and field gradients, in VASP (181 atoms): 3,304 s on 16 vCPUs (Intel Xeon)."]}